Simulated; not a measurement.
{"material": "amorphous SiO₂/largely crystalline HfO₂ with an oxide layer of 75% Be and 25% Ca", "family": "dipole layers between amorphous silica and largely crystalline hafnia", "design": {"dopant": "Be", "codopant": "Ca", "share": 25}, "added_cations_1e14_per_cm2": {"Be": 5.44, "Ca": 1.81}, "method": "Learned potentials made this structure. NEP89 quenched the two films, and PET-MAD relaxed them, and then, with every mass set to 25 u, melted the middle of the stack at 5000 K, held it at 3200 K for 4.5 ps, cooled it to 1400 K in 9 ps and then to 100 K, and relaxed it. r²SCAN at 500 eV (PAW, Γ point, dipole correction) then relaxed it for up to 12 steps, towards 0.12 eV/Å. Atoms tagged 0 stayed where the potentials put them, and those tagged 2 moved as one body. The undoped stacks' and crystalline oxides' values were calculated beforehand in the DFT code, with the same PAW files. A threshold shift is the vacuum step of a blank, which is the same stack with a layer of HfO₂, less this stack's.", "check_against_measurements": "This method missed its check: for six elements, differences between mean shifts were 0.32 V off, where 0.25 was allowed and predicting no change gives 0.44. That supports a large change's direction, and not its size. The other quantities are unchecked. No measured shift was compared for Be. No measured shift was compared for Ca.", "limits": "There is no silicon channel, gate metal or fixed charge, and the layer was put at the interface by hand. The potentials have no explicit long-range electrostatics. PET-MAD's energies favour large dipoles more than r²SCAN's do, so it probably exaggerates differences between layers. The slab's free faces can set its gap. The melt's height is fixed by an assumed volume for each oxide, which the added thickness mostly repeats.", "note": "This is one small glass. Its step scatters from glass to glass by 0.6 to 1.2 V, depending on the layer, so only the mean of many is a prediction. A state's shares are as the DFT code divides it among the atoms, and another division would give other shares.", "zero_of_the_shifts": "The blank only adds HfO₂ to HfO₂, which should shift nothing, yet its vacuum step lies 0.26 ± 0.05 V from that of the stack with no layer, for an unknown cause. So the zero of these shifts is unsure by about that much, and those from the blank were mostly more negative than the measured ones. This layer's mean shift is negative from the blank and positive from the stack with no layer, so the calculation doesn't show which way it moves a threshold.", "threshold_shift_of_all_cells_V": {"mean": -0.222, "standard_error": 0.069, "cells": 128, "mean_from_the_stack_with_no_layer": 0.042}, "r2SCAN": {"vacuum_step_hafnia_less_silica_eV": 1.111, "slab_gap_eV": 2.423, "highest_filled_state_shares": {"Si": 0.0, "O": 0.94, "Hf": 0.03, "Be": 0.02, "Ca": 0.01}, "lowest_empty_state_shares": {"Si": 0.38, "O": 0.61, "Hf": 0.0, "Be": 0.0, "Ca": 0.0}, "threshold_shift_V": -2.906, "largest_force_left_eV_per_angstrom": 0.103, "dopants": {"Be": {"effective_coordination_number": 3.24, "oxygen_bond_angstrom": 1.56, "share_of_its_oxygens_on_Si": 0.27, "share_of_its_oxygens_on_Hf": 0.73}, "Ca": {"effective_coordination_number": 4.47, "oxygen_bond_angstrom": 2.301, "share_of_its_oxygens_on_Si": 0.6, "share_of_its_oxygens_on_Hf": 0.7}}, "Si_O_Si_bridges": 41, "oxygens_on_one_Si": 12, "O_O_bonds": 0}, "structure_from_the_learned_potentials": {"cell_angstrom": [10.5, 10.5, 28.0], "elements": "Si O O Si O O Si O O O O O O O O O O O Si Si O Si O O O O Si Si O O Si O O Si Si O Si O Si Si O O O O Si Si O O O O O O O Si Si O O O Si Si Si O O Si O O O Si O O O Si O O O O Hf O O O O Hf O O O O Hf O O O O O O Hf O Hf O O Hf O O O O Hf Hf Hf Hf Hf O Hf Hf Hf Hf O Hf Hf Hf O Hf O O O O Hf O Hf O O O O O O O O O O Hf O O Hf O Hf O O O O Be O O O Be Be Ca Be Ca Be O O O Be", "tags": "0010011010001101100100001001101110110010011110000110110111001001011101011112112111121122221212222122122211212111212211221112211122121222112221121111111111111111", "positions_angstrom": [[9.808, 4.388, 6.194], [6.827, 3.411, 7.988], [1.104, 6.353, 14.64], [0.954, 9.727, 6.642], [6.502, 7.398, 5.646], [5.252, 5.85, 9.5], [3.014, 4.545, 9.472], [2.878, 5.903, 8.55], [8.557, 7.845, 9.956], [0.759, 0.532, 5.656], [5.803, 4.938, 6.198], [9.678, 7.114, 7.65], [3.519, 5.563, 13.7], [4.312, 1.28, 11.586], [9.866, 4.404, 7.809], [3.298, 8.336, 9.608], [0.846, 1.473, 13.862], [4.779, 7.23, 7.483], [6.358, 0.833, 6.63], [7.351, 1.601, 13.549], [8.28, 4.0, 5.8], [10.03, 7.358, 6.086], [0.396, 3.266, 5.702], [7.738, 0.859, 7.528], [5.778, 2.009, 13.626], [0.888, 8.255, 5.96], [6.811, 3.658, 6.392], [9.572, 9.128, 10.533], [2.404, 9.958, 11.412], [4.859, 0.7, 7.346], [10.43, 3.594, 9.059], [4.993, 6.86, 12.307], [1.528, 4.003, 15.902], [3.263, 0.778, 7.78], [5.79, 4.241, 9.154], [3.236, 4.919, 11.04], [3.914, 7.117, 8.826], [10.159, 9.804, 7.664], [4.34, 1.448, 13.214], [6.037, 6.415, 6.841], [4.265, 3.652, 8.807], [1.076, 4.042, 13.266], [6.602, 3.696, 10.436], [1.492, 3.803, 9.298], [3.518, 6.105, 12.189], [0.844, 1.93, 6.506], [7.196, 6.24, 8.0], [6.655, 10.052, 5.649], [10.175, 5.834, 5.52], [3.258, 2.63, 13.6], [9.35, 3.219, 10.131], [2.39, 1.992, 7.07], [0.596, 8.585, 10.22], [2.872, 0.941, 10.951], [7.415, 8.677, 6.043], [9.247, 9.208, 12.072], [1.814, 2.051, 11.498], [3.029, 0.97, 9.346], [9.21, 0.554, 8.175], [8.287, 7.394, 8.418], [1.672, 2.552, 13.084], [6.299, 2.237, 5.785], [8.869, 8.301, 5.398], [2.12, 8.504, 10.817], [10.222, 1.77, 7.706], [7.945, 2.136, 12.098], [7.533, 10.45, 13.667], [8.036, 3.521, 11.249], [7.6, 8.695, 7.685], [9.161, 0.048, 9.735], [2.43, 9.941, 7.31], [0.683, 4.791, 14.694], [0.743, 8.613, 16.887], [7.128, 7.535, 14.05], [6.174, 5.318, 18.879], [6.216, 9.006, 22.59], [7.848, 6.549, 18.391], [3.314, 8.193, 14.671], [2.718, 9.009, 22.592], [3.982, 6.277, 16.349], [9.724, 5.632, 18.97], [9.528, 9.752, 16.832], [6.025, 0.016, 19.026], [4.462, 6.603, 20.588], [7.859, 8.85, 15.971], [2.71, 7.739, 18.216], [4.46, 2.606, 22.164], [9.714, 6.567, 22.549], [0.964, 9.328, 20.779], [2.714, 3.754, 22.602], [6.038, 7.787, 18.052], [6.212, 1.313, 22.535], [9.771, 0.204, 18.88], [2.714, 10.443, 21.058], [0.956, 1.358, 20.579], [6.216, 10.444, 21.062], [4.46, 1.353, 20.578], [0.457, 0.77, 16.539], [9.715, 10.447, 21.065], [9.716, 9.011, 22.597], [9.611, 4.681, 14.953], [4.465, 9.326, 20.773], [7.964, 1.357, 20.583], [4.466, 7.86, 22.168], [1.097, 1.139, 18.42], [7.789, 4.275, 15.484], [0.962, 2.605, 22.169], [1.182, 4.19, 17.941], [6.209, 3.754, 22.592], [0.558, 7.364, 18.615], [8.221, 1.985, 18.532], [6.214, 9.736, 17.246], [7.967, 7.86, 22.169], [2.742, 5.186, 18.97], [6.212, 5.194, 21.068], [2.713, 5.195, 21.074], [5.048, 6.834, 14.495], [0.939, 6.071, 17.221], [0.965, 7.862, 22.174], [9.712, 1.315, 22.539], [7.959, 6.241, 16.42], [6.034, 5.085, 14.837], [10.212, 2.83, 18.412], [9.714, 5.197, 21.075], [7.968, 6.606, 20.587], [4.489, 1.686, 18.419], [9.164, 8.139, 18.289], [2.38, 7.244, 11.773], [7.965, 4.08, 20.782], [7.968, 9.328, 20.776], [2.446, 2.626, 18.134], [2.714, 6.566, 22.545], [7.698, 3.681, 17.37], [2.71, 1.312, 22.53], [0.963, 4.081, 20.787], [6.217, 6.564, 22.539], [2.103, 7.365, 16.003], [2.758, 0.209, 18.978], [4.46, 4.077, 20.777], [7.962, 2.608, 22.169], [9.712, 3.756, 22.601], [4.282, 6.555, 18.38], [4.862, 3.416, 17.341], [0.96, 6.608, 20.591], [8.017, 2.427, 14.729], [9.872, 9.979, 14.737], [4.149, 9.475, 14.742], [4.758, 0.506, 16.848], [3.868, 0.137, 13.908], [5.532, 8.978, 15.229], [0.347, 0.663, 14.986], [7.824, 7.386, 15.455], [7.287, 6.792, 11.918], [6.166, 3.811, 18.115], [3.927, 3.972, 15.434], [6.959, 9.14, 14.566], [8.309, 4.885, 11.974], [6.339, 2.548, 19.046], [7.865, 0.573, 17.155], [9.058, 9.886, 13.45]]}, "structure_after_r2SCAN": {"cell_angstrom": [10.5, 10.5, 28.0], "elements": "Si O O Si O O Si O O O O O O O O O O O Si Si O Si O O O O Si Si O O Si O O Si Si O Si O Si Si O O O O Si Si O O O O O O O Si Si O O O Si Si Si O O Si O O O Si O O O Si O O O O Hf O O O O Hf O O O O Hf O O O O O O Hf O Hf O O Hf O O O O Hf Hf Hf Hf Hf O Hf Hf Hf Hf O Hf Hf Hf O Hf O O O O Hf O Hf O O O O O O O O O O Hf O O Hf O Hf O O O O Be O O O Be Be Ca Be Ca Be O O O Be", "tags": "0010011010001101100100001001101110110010011110000110110111001001011101011112112111121122221212222122122211212111212211221112211122121222112221121111111111111111", "positions_angstrom": [[9.808, 4.388, 6.194], [6.827, 3.411, 7.988], [1.02, 6.428, 14.483], [0.954, 9.727, 6.642], [6.502, 7.398, 5.646], [5.262, 5.851, 9.477], [2.994, 4.53, 9.451], [2.878, 5.903, 8.55], [8.55, 7.84, 9.945], [0.759, 0.532, 5.656], [5.803, 4.938, 6.198], [9.678, 7.114, 7.65], [3.464, 5.596, 13.633], [4.291, 1.297, 11.528], [9.866, 4.404, 7.809], [3.291, 8.353, 9.568], [0.786, 1.544, 13.749], [4.779, 7.23, 7.483], [6.358, 0.833, 6.63], [7.314, 1.613, 13.494], [8.28, 4.0, 5.8], [10.03, 7.358, 6.086], [0.396, 3.266, 5.702], [7.738, 0.859, 7.528], [5.747, 2.032, 13.558], [0.888, 8.255, 5.96], [6.811, 3.658, 6.392], [9.563, 9.122, 10.509], [2.372, 9.962, 11.372], [4.859, 0.7, 7.346], [10.426, 3.563, 9.041], [4.928, 6.88, 12.188], [1.426, 4.066, 15.733], [3.263, 0.778, 7.78], [5.776, 4.238, 9.161], [3.21, 4.899, 11.006], [3.914, 7.117, 8.826], [10.159, 9.804, 7.664], [4.298, 1.503, 13.157], [6.037, 6.415, 6.841], [4.265, 3.652, 8.807], [1.033, 4.11, 13.102], [6.584, 3.688, 10.428], [1.489, 3.782, 9.236], [3.466, 6.114, 12.128], [0.844, 1.93, 6.506], [7.196, 6.24, 8.0], [6.655, 10.052, 5.649], [10.175, 5.834, 5.52], [3.216, 2.698, 13.486], [9.329, 3.152, 10.074], [2.39, 1.992, 7.07], [0.578, 8.601, 10.144], [2.845, 0.946, 10.929], [7.415, 8.677, 6.043], [9.242, 9.202, 12.035], [1.779, 2.07, 11.407], [3.021, 0.958, 9.327], [9.21, 0.554, 8.175], [8.287, 7.394, 8.418], [1.626, 2.615, 12.986], [6.299, 2.237, 5.785], [8.869, 8.301, 5.398], [2.092, 8.514, 10.766], [10.222, 1.77, 7.706], [7.925, 2.127, 12.042], [7.485, 10.463, 13.567], [8.04, 3.502, 11.201], [7.6, 8.695, 7.685], [9.14, 0.044, 9.72], [2.43, 9.941, 7.31], [0.606, 4.867, 14.529], [0.703, 8.676, 16.757], [7.105, 7.563, 13.923], [6.114, 5.351, 18.71], [6.156, 9.039, 22.42], [7.798, 6.587, 18.245], [3.249, 8.238, 14.512], [2.658, 9.042, 22.422], [3.937, 6.326, 16.194], [9.684, 5.667, 18.793], [9.476, 9.8, 16.718], [5.95, 0.04, 18.853], [4.402, 6.636, 20.417], [7.818, 8.88, 15.822], [2.668, 7.78, 18.048], [4.4, 2.638, 21.994], [9.654, 6.6, 22.379], [0.904, 9.361, 20.608], [2.654, 3.787, 22.431], [5.992, 7.818, 17.878], [6.152, 1.345, 22.364], [9.714, 0.248, 18.713], [2.654, 10.476, 20.888], [0.896, 1.39, 20.409], [6.156, 10.476, 20.892], [4.4, 1.386, 20.408], [0.41, 0.822, 16.4], [9.655, 10.48, 20.894], [9.656, 9.044, 22.426], [9.525, 4.736, 14.725], [4.405, 9.359, 20.603], [7.904, 1.389, 20.412], [4.406, 7.892, 21.998], [1.048, 1.201, 18.264], [7.733, 4.322, 15.368], [0.902, 2.638, 21.999], [1.095, 4.255, 17.796], [6.149, 3.787, 22.421], [0.512, 7.409, 18.471], [8.159, 2.024, 18.386], [6.156, 9.783, 17.088], [7.907, 7.892, 21.999], [2.682, 5.236, 18.794], [6.152, 5.227, 20.898], [2.653, 5.228, 20.904], [4.998, 6.874, 14.411], [0.893, 6.132, 17.058], [0.905, 7.894, 22.004], [9.652, 1.348, 22.369], [7.929, 6.27, 16.268], [5.996, 5.115, 14.67], [10.139, 2.878, 18.258], [9.654, 5.23, 20.905], [7.908, 6.638, 20.416], [4.423, 1.712, 18.255], [9.111, 8.174, 18.133], [2.314, 7.22, 11.672], [7.905, 4.112, 20.611], [7.908, 9.361, 20.606], [2.376, 2.69, 17.937], [2.654, 6.599, 22.375], [7.649, 3.731, 17.24], [2.65, 1.345, 22.359], [0.903, 4.114, 20.616], [6.157, 6.597, 22.369], [2.039, 7.426, 15.865], [2.712, 0.269, 18.799], [4.4, 4.11, 20.606], [7.902, 2.641, 21.998], [9.652, 3.789, 22.431], [4.233, 6.597, 18.244], [4.817, 3.452, 17.182], [0.9, 6.641, 20.421], [7.985, 2.442, 14.658], [9.853, 10.014, 14.614], [4.088, 9.508, 14.615], [4.7, 0.539, 16.665], [3.775, 0.21, 13.842], [5.476, 8.994, 15.064], [0.302, 0.707, 14.867], [7.822, 7.421, 15.315], [7.229, 6.739, 11.869], [6.11, 3.84, 17.969], [3.821, 4.019, 15.356], [6.917, 9.149, 14.446], [8.366, 4.898, 11.831], [6.275, 2.575, 18.888], [7.8, 0.611, 17.004], [9.01, 9.911, 13.378]]}, "run_times": ["melt and quench of 2 cells with the learned potential PET-MAD, 64 runs (160 atoms): 3,147 to 11,234 s each on 4 vCPUs (AMD EPYC, Intel Xeon).", "r²SCAN relaxation, 128 runs (160 atoms): 100 to 1,109 s each on 16 vCPUs (AMD EPYC, Intel Xeon).", "HSE06 single point, 4 runs (160 atoms): 388 to 697 s each on 16 vCPUs (AMD EPYC, Intel Xeon)."]}